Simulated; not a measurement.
{"formula": "NaLa2AlS5", "space_group": "Cmc2_1", "property": "refractive index and optical absorption", "method": {"name": "r²SCAN by independent particles, moved to HSE06's gap, without excitons, local fields, phonons or spin–orbit coupling", "program": "dft", "known_error": "In our tests on 54 crystals with direct gaps over 1.2 eV, it missed the refractive index measured below the gap by 3% on average, while Abbe numbers were about a quarter too high, and absorption near the edge was often only half the measured."}, "notes": ["r²SCAN misplaces the f levels of La, so the transitions from or to them are unreliable.", "The onsets share the error of HSE06's gap. In our tests on 150 semiconductors to which it gave 1 to 4 eV, HSE06 missed the measured gap by 0.3 eV on average, and was up to about 1 eV too narrow in ionic ones.", "The remaining notes are on the crystal's structure and ground state.", "The gap in r²SCAN is typically 20 to 30% too narrow, by our tests."], "structure": {"cell": {"a": 3.963, "b": 17.159, "c": 11.957}, "sites": [["Na", "4a", 0, 0.1993, 0], ["La", "4a", 0, 0.1202, 0.3386], ["La", "4a", 0, 0.1369, 0.7009], ["Al", "4a", 0, 0.4468, 0.5896], ["S", "4a", 0, 0.0314, -0.0051], ["S", "4a", 0, 0.292, 0.3358], ["S", "4a", 0, 0.3262, 0.6649], ["S", "4a", 0, 0.3562, 0.0148], ["S", "4a", 0, 0.4915, 0.2548]], "relaxed_in": "r²SCAN", "starting_structure": "a calculated one from the Alexandria database"}, "values": {"refractive_index_at_long_wavelengths": 2.41, "electronic_permittivity": 5.81, "refractive_index_at_589_nm": 2.55, "refractive_index_at_589_nm_by_polarisation": {"along a": 2.58, "along b": 2.53, "along c": 2.55}, "birefringence_at_long_wavelengths": 0.049, "birefringence_at_589_nm": 0.05, "abbe_number": null, "onset_of_direct_absorption_at_1_per_μm_eV": 2.69, "onset_above_band_gap_eV": 0.5, "onset_of_direct_absorption_at_10_per_μm_eV": 3.94, "direct_absorption_at_589_nm_per_μm": 0, "efficiency_of_an_ideal_solar_cell_0.5_μm_thick_by_direct_absorption_percent": 7.4}, "ground_state": {"method": "r²SCAN", "program": "dft", "energy_above_hull_meV_per_atom": 32, "magnetic_order": "none"}, "notes_on_the_results": {"notes": ["Every transition is moved up by 0.48 eV, which makes the least direct gap 2.31 eV, as in HSE06. The band gap in HSE06 is 2.19 eV, and without phonons nothing is absorbed between the two.", "The transition across r²SCAN's least direct gap, at Γ, is weak: its Kane energy 2|p|²/m is 0.02 eV, as a mean over polarisations (0.00 along a, 0.05 along b and 0.00 along c). The first transition at that point whose mean Kane energy is 1 eV or more lies 1.45 eV higher.", "Direct absorption that is under 1 per μm, but can still matter in a thick piece, begins at the least direct gap of 2.31 eV.", "The polarisations' onsets lie close together: their spread, from where one reaches 1 per μm to where all do, is 0.02 eV.", "Up to 9 eV, the mean ε₂, smoothed by 0.1 eV, has a peak of 8.7 at 6.8 eV.", "The mean index rises by 0.1451 from 656 to 486 nm, for an Abbe number of 10.7, which doesn't count, since the crystal absorbs at or near those wavelengths.", "Sunlight (AM1.5G) offers 10.8 mA/cm² above the band gap of 2.19 eV, of which a film 500 nm thick on a mirror, with no reflection at its front, absorbs 4.3 by direct transitions. With only the radiative loss of a perfect absorber with that gap, a film's efficiency would be 7.4%."]}, "run_times": {"this_property": ["HSE06 single point with band energies (18 atoms, 24 k-points, bands at 2 k-points): 41 s on 16 vCPUs (Intel Xeon).", "r²SCAN single point with independent-particle optics (18 atoms, 81 k-points, 188 bands, k·p interpolation between the k-points): 4.4 min on 4 vCPUs (Intel Xeon).", "r²SCAN single point with independent-particle optics (18 atoms, 81 k-points, 1 k-point for the optics, 79 empty bands): 66 s on 4 vCPUs (Intel Xeon).", "Together these used 33 vCPU-minutes."]}}